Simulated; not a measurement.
{"formula": "Cs2Fe2P3O8F7", "space_group": "Aea2", "property": "electric field gradients and quadrupole couplings", "method": {"name": "r²SCAN+U (U = 2.5 eV on Fe)", "program": "dft", "known_error": "In our tests on 74 crystals, none a known magnet or with a U, 83 quadrupole couplings lay typically 10% from the measured ones, but small ones can be far off, and in four salts with nearly degenerate d orbitals Fe's Mössbauer splittings were mostly 1.6 to 3 times too large."}, "notes": ["The gradients are for atoms at rest. Vzz is the tensor's principal value of largest size. A coupling is the size of eQVzz/h, for the isotope's tabulated quadrupole moment Q (Stone, IAEA, INDC(NDS)-0833, 2021). A site's number counts its element's sites in the structure's order.", "The gradients are those of the magnetic state, whose order, uneven filling of the orbitals or slight distortion can give a site a gradient or an asymmetry that the structure's symmetry forbids. Where it makes a site's atoms differ, the largest is given. An NQR line leaves out the hyperfine field of that order, which would split it.", "The remaining notes are on the crystal's structure and ground state.", "In our tests on oxides, the gap in r²SCAN with a U missed measured ones by 0.5 eV on average, and was about as often too wide as too narrow.", "r²SCAN+U can choose the wrong magnetic order, or give one to a crystal that really has none."], "values": {"sites": {"Cs": {"Vzz_1e21_V_per_m2": -6.08, "asymmetry": 0.28, "isotope": "133Cs", "quadrupole_coupling_size_MHz": 0.504, "highest_NQR_line_MHz": 0.107}, "Fe": {"Vzz_1e21_V_per_m2": -2.45, "asymmetry": 0.74}, "P1": {"Vzz_1e21_V_per_m2": -8.4, "asymmetry": 0.55}, "P2": {"Vzz_1e21_V_per_m2": 7.28, "asymmetry": 0.11}, "O1": {"Vzz_1e21_V_per_m2": 8.85, "asymmetry": 0.22, "Vzz_axis": "towards a neighbouring P", "isotope": "17O", "quadrupole_coupling_size_MHz": 5.48, "highest_NQR_line_MHz": 1.63}, "O2": {"Vzz_1e21_V_per_m2": 9.78, "asymmetry": 0.21, "Vzz_axis": "towards a neighbouring P", "isotope": "17O", "quadrupole_coupling_size_MHz": 6.06, "highest_NQR_line_MHz": 1.8}, "O3": {"Vzz_1e21_V_per_m2": 9.92, "asymmetry": 0.27, "Vzz_axis": "towards a neighbouring P", "isotope": "17O", "quadrupole_coupling_size_MHz": 6.14, "highest_NQR_line_MHz": 1.81}, "O4": {"Vzz_1e21_V_per_m2": 9.67, "asymmetry": 0.22, "Vzz_axis": "towards a neighbouring P", "isotope": "17O", "quadrupole_coupling_size_MHz": 5.99, "highest_NQR_line_MHz": 1.78}, "F1": {"Vzz_1e21_V_per_m2": 10.1, "asymmetry": 0.2}, "F2": {"Vzz_1e21_V_per_m2": 6.78, "asymmetry": 0.26}, "F3": {"Vzz_1e21_V_per_m2": 17.3, "asymmetry": 0.13}, "F4": {"Vzz_1e21_V_per_m2": 16.9, "asymmetry": 0.03}}}, "structure": {"cell": {"a": 11.786, "b": 8.37, "c": 14.15}, "sites": [["Cs", "8b", 0.161, 0.1309, 0], ["Fe", "8b", 0.0653, 0.2856, 0.3115], ["P", "4a", 0, 0, 0.626], ["P", "8b", 0.1704, 0.421, 0.7686], ["O", "8b", 0.0191, 0.3468, 0.1755], ["O", "8b", 0.0892, 0.3146, 0.822], ["O", "8b", 0.1316, 0.0918, 0.2559], ["O", "8b", 0.2098, 0.4103, 0.3049], ["F", "4a", 0, 0, 0.8483], ["F", "8b", 0.0907, 0.2601, 0.441], ["F", "8b", 0.0994, 0.0178, 0.5551], ["F", "8b", 0.1758, 0.356, 0.6637]], "relaxed_in": "r²SCAN+U (U = 2.5 eV on Fe)", "starting_structure": "a calculated one from the Materials Project"}, "ground_state": {"method": "r²SCAN+U", "program": "dft", "energy_above_hull_meV_per_atom": 10, "magnetic_order": "antiferromagnetic"}, "notes_on_the_results": {"notes": ["By Löwdin's projections, O2's p orbital along the axis of Vzz holds 1.57 electrons, and the two across it 1.78 each on average; O3's p orbital along the axis of Vzz holds 1.58 electrons, and the two across it 1.79 each on average; O4's p orbital along the axis of Vzz holds 1.57 electrons, and the two across it 1.79 each on average. These counts move charge from anions to cations, so they compare only between sites with like neighbours, and to about 0.03 electron. In our tests such counts followed large changes of a gradient, but not always those of about 10%."]}, "run_times": {"this_property": ["r²SCAN+U single point with electric field gradients (44 atoms, 60 k-points, spin-polarised): 2.4 min on 16 vCPUs (AMD EPYC).", "r²SCAN+U single point (44 atoms, 60 k-points, spin-polarised): 3.2 min on 16 vCPUs (AMD EPYC).", "Together these used 90 vCPU-minutes."]}}